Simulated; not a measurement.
{"formula": "LuCoC2", "space_group": "Amm2", "property": "sound speeds, the Debye temperature, and rough estimates of the thermal conductivity", "method": {"name": "Christoffel's equation for sound, starting from the crystal as relaxed in vdW-DF3-opt2", "program": "VASP 6.6.1", "run_in": "vdW-DF3-opt2", "by_quantity": ["Debye temperature, longitudinal speed of sound, transverse speed of sound: vdW-DF3-opt2, from the elastic constants"], "in_general": "The elastic constants, from strained cells in the ground state's own method, give the speeds and the Debye temperature. Cahill's model gives the conductivity of a glass, and Slack's formula a rough one for the crystal, with no scattering calculated and the anharmonicity guessed from Poisson's ratio. In our test on 51 measured crystals, with r²SCAN's elastic constants, Slack's was typically off by a factor of 2.6, either way. The ground state's own program gives the stresses. Our own scripts fit the elastic constants to them, and apply the published formulas."}, "structure": {"cell": {"a": 3.411, "b": 4.457, "c": 5.917}, "sites": [["Lu", "2a", 0, 0, 0], ["Co", "2b", 0.5, 0, 0.3825], ["C", "4e", 0.5, 0.1547, 0.6934]], "relaxed_in": "vdW-DF3-opt2", "starting_structure": "a calculated one from the Materials Project"}, "values": {"longitudinal_sound_speed_of_a_polycrystal_in_km/s": 5.83, "shear_sound_speed_of_a_polycrystal_in_km/s": 3.31, "Debye_mean_of_the_sound_speeds_in_km/s": 3.65, "highest_sound_speed_in_any_direction_in_km/s": 6.86, "lowest_sound_speed_in_any_direction_in_km/s": 3.03, "acoustic_impedance_of_a_polycrystal_in_MRayl": 55.5, "Debye_temperature_from_the_elastic_constants_in_K": 485, "least_lattice_thermal_conductivity_at_300_K_by_Cahill's_model_in_W/(m_K)": 1.17, "lattice_thermal_conductivity_at_300_K_by_Slack's_formula_in_W/(m_K)": null}, "notes_on_the_results": {"notes": ["Sound, from the elastic constants by VASP's vdW-DF3-opt2: in a polycrystal 5.83 km/s lengthwise and 3.31 in shear, from a bulk modulus of 185 GPa, a shear modulus of 105 GPa and a density of 9.52 g/cm³. Its acoustic impedance is 55.5 MRayl.", "The three waves' speeds in km/s are 4.91, 3.10 and 3.07 along a; 6.77, 3.86 and 3.07 along b; 6.13, 3.86 and 3.10 along c. Over all directions they range from 3.03 to 6.86.", "Debye temperature: 485 K, from a mean speed of 3.65 km/s, which is over the single crystal's directions and weights the slowest waves most.", "Cahill's model gives 1.17 W/(m K) at 300 K for the conductivity that its lattice would have as a glass, which is roughly the least that it could have.", "In vdW-DF3-opt2 it is a metal, whose electrons carry and scatter heat, so Slack's estimate is left out."]}, "run_times": {"this_calculation": ["The learned potential PET-OMat, finite-difference Hessian to precondition DFT's relaxation, 6 runs (4 atoms): 8 to 10 s each on 4 vCPUs (Intel Xeon), summing to 52 s.", "VASP, vdW-DF3-opt2 relaxation in a fixed cell for the elastic constants, 6 runs (4 atoms, 8,800 k-points): from 49 min (3 steps) to 61 min (4 steps) on 16 vCPUs (Intel Xeon), summing to 5.5 h.", "Together these used 89 vCPU-hours."]}}